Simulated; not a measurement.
{"material": "amorphous SiO₂/largely crystalline HfO₂ with an oxide layer of 50% Na and 50% Ti", "family": "dipole layers between amorphous silica and largely crystalline hafnia", "design": {"dopant": "Ti", "codopant": "Na", "share": 50}, "added_cations_1e14_per_cm2": {"Na": 3.63, "Ti": 3.63}, "method": "Learned potentials made this structure. NEP89 quenched the two films, and PET-MAD relaxed them, and then, with every mass set to 25 u, melted the middle of the stack at 5000 K, held it at 3200 K for 4.5 ps, cooled it to 1400 K in 9 ps and then to 100 K, and relaxed it. r²SCAN at 500 eV (PAW, Γ point, dipole correction) then relaxed it for up to 12 steps, towards 0.12 eV/Å. Atoms tagged 0 stayed where the potentials put them, and those tagged 2 moved as one body. The undoped stacks' and crystalline oxides' values were calculated beforehand in the DFT code, with the same PAW files. A threshold shift is the vacuum step of a blank, which is the same stack with a layer of HfO₂, less this stack's.", "check_against_measurements": "This method missed its check: for six elements, differences between mean shifts were 0.32 V off, where 0.25 was allowed and predicting no change gives 0.44. That supports a large change's direction, and not its size. The other quantities are unchecked. No measured shift was compared for Na. Measured with Ti alone, in other stacks: about +0.25 V for 1 nm of its oxide (Maeng et al., Applied Physics Letters 96, 082905, 2010).", "limits": "There is no silicon channel, gate metal or fixed charge, and the layer was put at the interface by hand. The potentials have no explicit long-range electrostatics. PET-MAD's energies favour large dipoles more than r²SCAN's do, so it probably exaggerates differences between layers. The slab's free faces can set its gap. The melt's height is fixed by an assumed volume for each oxide, which the added thickness mostly repeats.", "note": "This is one small glass. Its step scatters from glass to glass by 0.6 to 1.2 V, depending on the layer, so only the mean of many is a prediction. A state's shares are as the DFT code divides it among the atoms, and another division would give other shares.", "zero_of_the_shifts": "The blank only adds HfO₂ to HfO₂, which should shift nothing, yet its vacuum step lies 0.26 ± 0.05 V from that of the stack with no layer, for an unknown cause. So the zero of these shifts is unsure by about that much, and those from the blank were mostly more negative than the measured ones.", "threshold_shift_of_all_cells_V": {"mean": -0.97, "standard_error": 0.075, "cells": 127, "mean_from_the_stack_with_no_layer": -0.704}, "r2SCAN": {"vacuum_step_hafnia_less_silica_eV": -0.568, "slab_gap_eV": 2.81, "highest_filled_state_shares": {"O": 0.93, "Si": 0.06, "Hf": 0.0, "Ti": 0.0, "Na": 0.01}, "lowest_empty_state_shares": {"O": 0.2, "Si": 0.01, "Hf": 0.01, "Ti": 0.78, "Na": 0.0}, "threshold_shift_V": -1.092, "largest_force_left_eV_per_angstrom": 0.312, "dopants": {"Na": {"effective_coordination_number": 3.95, "oxygen_bond_angstrom": 2.419, "share_of_its_oxygens_on_Si": 0.62, "share_of_its_oxygens_on_Hf": 0.38}, "Ti": {"effective_coordination_number": 3.75, "oxygen_bond_angstrom": 1.821, "share_of_its_oxygens_on_Si": 0.5, "share_of_its_oxygens_on_Hf": 0.36}}, "Si_O_Si_bridges": 42, "oxygens_on_one_Si": 11, "O_O_bonds": 0}, "structure_from_the_learned_potentials": {"cell_angstrom": [10.5, 10.5, 29.0], "elements": "O O O O O O Si O O O O Si O Si O O O O O O Si Si O O O Si O O Si Si O O Si O O O Si Si O O O Si O Si O Si O O O O O Si Si Si O O Si Si O Si O Si O Si O O O Si O O O Si O Hf Hf O O Hf O Hf Hf O O Hf O O Hf O O O O O Hf Hf Hf O O O O O O Hf O Hf O O O Hf O Hf O Hf Hf Hf O O Hf O O O O O O Hf O O O O O O O O Hf O O O Hf Hf O O Hf Hf O O Ti Na Ti O O Na O Na O O Ti Ti O O O O O Na", "tags": "011100101001001010101011100101000010110010110100011001110010010011011101122211221122222221111111222122221222111221111121211112221121122121222111111111111111111111", "positions_angstrom": [[5.513, 0.102, 5.788], [8.096, 7.088, 12.284], [10.465, 6.304, 12.429], [6.092, 7.175, 10.768], [1.048, 9.253, 6.552], [4.401, 6.578, 8.676], [4.317, 3.719, 9.943], [0.268, 1.223, 5.747], [9.821, 0.491, 12.521], [9.171, 1.807, 7.733], [7.974, 6.078, 5.619], [7.669, 2.972, 15.775], [6.774, 4.021, 6.597], [9.333, 6.546, 8.36], [4.972, 2.47, 10.809], [2.059, 8.61, 8.865], [9.932, 8.643, 11.195], [5.366, 3.629, 8.679], [9.298, 6.456, 9.981], [2.837, 3.448, 9.238], [5.051, 7.723, 9.64], [8.251, 4.642, 6.397], [4.389, 4.991, 10.817], [7.151, 6.39, 15.154], [7.08, 2.453, 17.209], [6.03, 10.327, 8.802], [4.247, 4.987, 6.634], [6.26, 0.173, 10.34], [10.263, 1.562, 8.886], [2.388, 8.572, 10.441], [8.074, 7.434, 7.806], [4.642, 2.486, 6.38], [9.298, 1.867, 6.113], [9.106, 3.44, 5.675], [9.796, 0.441, 9.962], [2.879, 0.58, 6.287], [5.463, 1.096, 11.434], [1.507, 5.874, 11.98], [4.71, 0.629, 8.261], [7.489, 8.835, 5.692], [2.154, 0.618, 13.716], [4.408, 0.924, 6.671], [1.942, 7.262, 11.234], [2.532, 0.797, 12.226], [7.22, 0.104, 7.748], [6.459, 7.039, 12.369], [5.75, 8.758, 8.565], [9.016, 5.047, 7.787], [2.831, 7.26, 6.731], [2.0, 2.093, 11.392], [1.634, 9.973, 11.211], [1.318, 0.357, 6.667], [1.547, 7.996, 7.458], [1.631, 3.271, 10.307], [5.951, 8.082, 13.452], [1.288, 4.699, 10.929], [7.268, 7.373, 6.372], [4.265, 6.544, 7.054], [4.517, 5.607, 15.032], [5.257, 3.793, 7.066], [1.049, 0.831, 8.204], [6.039, 5.344, 14.564], [5.643, 7.14, 6.412], [7.098, 10.354, 6.137], [4.082, 0.394, 11.954], [3.985, 8.617, 10.505], [0.276, 7.023, 7.74], [10.353, 10.184, 11.262], [6.196, 5.508, 12.916], [0.216, 2.903, 9.61], [8.124, 0.929, 5.475], [9.451, 7.129, 11.459], [3.951, 10.263, 17.873], [0.451, 2.056, 23.094], [0.452, 7.31, 23.093], [5.704, 3.209, 23.516], [0.372, 10.192, 17.925], [5.631, 3.718, 18.207], [9.206, 8.46, 23.517], [9.203, 9.896, 21.989], [0.426, 1.094, 19.337], [0.538, 7.684, 17.75], [2.197, 8.458, 23.519], [7.451, 7.312, 23.098], [7.451, 0.806, 21.508], [3.951, 0.806, 21.506], [2.202, 4.645, 21.996], [5.702, 8.46, 23.525], [9.202, 6.018, 23.466], [5.791, 2.223, 19.562], [5.7, 10.171, 19.821], [3.938, 7.76, 17.846], [5.678, 8.893, 18.129], [2.296, 8.995, 18.169], [7.439, 0.997, 19.39], [7.911, 9.608, 14.016], [7.455, 3.532, 21.701], [3.952, 6.058, 21.511], [0.455, 6.049, 21.513], [6.586, 1.257, 12.575], [0.453, 3.523, 21.704], [3.951, 7.308, 23.097], [5.699, 0.768, 23.463], [2.201, 9.893, 21.988], [1.939, 9.121, 16.044], [0.452, 8.773, 21.694], [2.204, 6.016, 23.467], [5.703, 4.649, 21.992], [3.968, 2.505, 17.823], [3.952, 1.11, 19.362], [9.236, 8.415, 15.94], [5.701, 9.897, 21.993], [9.206, 4.647, 21.995], [7.445, 6.322, 19.388], [5.657, 4.918, 19.874], [9.264, 4.943, 19.853], [2.243, 3.671, 18.087], [2.21, 10.212, 19.828], [2.2, 3.205, 23.524], [1.193, 6.448, 15.288], [3.952, 3.531, 21.707], [2.191, 2.203, 19.577], [2.209, 4.919, 19.82], [3.94, 6.353, 19.386], [2.347, 5.32, 13.204], [9.201, 0.766, 23.461], [3.953, 8.78, 21.708], [0.451, 0.799, 21.509], [0.49, 5.008, 17.903], [9.159, 10.186, 19.863], [7.451, 6.059, 21.513], [7.433, 4.847, 18.026], [9.109, 8.92, 18.121], [9.202, 3.208, 23.521], [5.7, 6.018, 23.466], [5.696, 7.436, 19.629], [7.452, 2.062, 23.09], [0.49, 6.321, 19.434], [7.451, 8.78, 21.706], [2.2, 0.763, 23.46], [3.951, 2.058, 23.092], [9.359, 3.809, 18.074], [2.186, 7.486, 19.631], [9.236, 7.458, 19.544], [8.133, 0.688, 13.402], [9.431, 5.631, 14.75], [0.568, 8.003, 15.949], [7.404, 7.698, 17.828], [6.492, 3.843, 15.033], [1.164, 1.449, 15.592], [8.999, 3.85, 16.051], [3.861, 9.736, 14.882], [7.488, 10.205, 17.887], [8.2, 1.778, 14.814], [7.117, 8.28, 15.092], [2.677, 5.309, 15.017], [0.515, 2.472, 17.739], [2.261, 3.865, 15.9], [9.078, 2.209, 19.336], [3.985, 4.997, 17.888], [5.831, 8.988, 16.005], [6.68, 4.808, 10.54]]}, "structure_after_r2SCAN": {"cell_angstrom": [10.5, 10.5, 29.0], "elements": "O O O O O O Si O O O O Si O Si O O O O O O Si Si O O O Si O O Si Si O O Si O O O Si Si O O O Si O Si O Si O O O O O Si Si Si O O Si Si O Si O Si O Si O O O Si O O O Si O Hf Hf O O Hf O Hf Hf O O Hf O O Hf O O O O O Hf Hf Hf O O O O O O Hf O Hf O O O Hf O Hf O Hf Hf Hf O O Hf O O O O O O Hf O O O O O O O O Hf O O O Hf Hf O O Hf Hf O O Ti Na Ti O O Na O Na O O Ti Ti O O O O O Na", "tags": "011100101001001010101011100101000010110010110100011001110010010011011101122211221122222221111111222122221222111221111121211112221121122121222111111111111111111111", "positions_angstrom": [[5.513, 0.102, 5.788], [8.103, 7.192, 12.308], [10.45, 6.336, 12.417], [6.034, 7.285, 10.842], [1.048, 9.253, 6.552], [4.401, 6.578, 8.676], [4.335, 3.71, 9.92], [0.268, 1.223, 5.747], [9.794, 0.684, 12.499], [9.171, 1.807, 7.733], [7.974, 6.078, 5.619], [7.625, 3.46, 15.821], [6.774, 4.021, 6.597], [9.333, 6.546, 8.36], [4.856, 2.367, 10.733], [2.059, 8.61, 8.865], [9.932, 8.727, 11.333], [5.366, 3.629, 8.679], [9.366, 6.58, 9.972], [2.837, 3.448, 9.238], [5.052, 7.736, 9.649], [8.251, 4.642, 6.397], [4.364, 4.859, 10.967], [7.17, 6.836, 15.3], [7.189, 2.928, 17.305], [6.03, 10.327, 8.802], [4.247, 4.987, 6.634], [6.263, 0.135, 10.353], [10.263, 1.562, 8.886], [2.374, 8.615, 10.431], [8.074, 7.434, 7.806], [4.642, 2.486, 6.38], [9.298, 1.867, 6.113], [9.106, 3.44, 5.675], [9.786, 0.434, 9.95], [2.879, 0.58, 6.287], [5.435, 1.058, 11.403], [1.494, 5.929, 11.974], [4.71, 0.629, 8.261], [7.489, 8.835, 5.692], [2.119, 0.647, 13.697], [4.408, 0.924, 6.671], [1.911, 7.295, 11.19], [2.53, 0.813, 12.221], [7.22, 0.104, 7.748], [6.47, 7.284, 12.419], [5.75, 8.758, 8.565], [9.016, 5.047, 7.787], [2.831, 7.26, 6.731], [2.023, 2.099, 11.384], [1.626, 10.016, 11.222], [1.318, 0.357, 6.667], [1.547, 7.996, 7.458], [1.644, 3.28, 10.314], [6.051, 8.427, 13.446], [1.302, 4.677, 11.011], [7.268, 7.373, 6.372], [4.265, 6.544, 7.054], [4.455, 6.272, 15.142], [5.257, 3.793, 7.066], [1.049, 0.831, 8.204], [5.972, 5.876, 14.79], [5.643, 7.14, 6.412], [7.098, 10.354, 6.137], [4.095, 0.368, 12.03], [3.965, 8.66, 10.477], [0.276, 7.023, 7.74], [10.324, 10.269, 11.307], [6.124, 5.837, 13.152], [0.228, 2.897, 9.622], [8.124, 0.929, 5.475], [9.444, 7.194, 11.464], [3.98, 10.857, 17.848], [0.476, 2.722, 23.033], [0.476, 7.977, 23.031], [5.729, 3.875, 23.454], [0.409, 10.788, 17.844], [5.653, 4.328, 18.167], [9.23, 9.126, 23.456], [9.227, 10.562, 21.927], [0.456, 1.698, 19.286], [0.578, 8.256, 17.693], [2.221, 9.124, 23.457], [7.476, 7.978, 23.036], [7.476, 1.472, 21.446], [3.976, 1.472, 21.444], [2.226, 5.311, 21.934], [5.727, 9.126, 23.463], [9.227, 6.684, 23.404], [5.806, 2.872, 19.544], [5.737, 10.826, 19.761], [3.964, 8.354, 17.805], [5.692, 9.519, 18.086], [2.334, 9.587, 18.137], [7.46, 1.656, 19.3], [7.854, 10.082, 14.132], [7.48, 4.199, 21.64], [3.976, 6.724, 21.449], [0.479, 6.715, 21.451], [6.556, 1.513, 12.47], [0.478, 4.189, 21.642], [3.976, 7.974, 23.035], [5.723, 1.434, 23.401], [2.225, 10.559, 21.926], [2.018, 9.639, 16.005], [0.476, 9.439, 21.633], [2.229, 6.682, 23.406], [5.728, 5.315, 21.93], [3.998, 3.099, 17.778], [3.982, 1.729, 19.32], [9.29, 9.016, 15.91], [5.726, 10.563, 21.932], [9.23, 5.313, 21.933], [7.48, 6.931, 19.306], [5.688, 5.568, 19.797], [9.288, 5.585, 19.774], [2.267, 4.267, 18.072], [2.218, 10.848, 19.762], [2.224, 3.871, 23.462], [1.177, 7.004, 15.17], [3.977, 4.197, 21.645], [2.217, 2.832, 19.55], [2.228, 5.561, 19.762], [3.973, 6.971, 19.334], [2.386, 5.555, 13.234], [9.225, 1.432, 23.4], [3.977, 9.446, 21.646], [0.476, 1.465, 21.448], [0.515, 5.604, 17.837], [9.191, 10.833, 19.785], [7.475, 6.725, 21.452], [7.465, 5.425, 17.966], [9.144, 9.554, 18.08], [9.227, 3.874, 23.459], [5.724, 6.684, 23.404], [5.758, 8.076, 19.549], [7.477, 2.728, 23.029], [0.513, 6.93, 19.375], [7.476, 9.446, 21.645], [2.225, 1.43, 23.398], [3.975, 2.724, 23.03], [9.398, 4.39, 18.021], [2.204, 8.113, 19.591], [9.246, 8.094, 19.465], [8.13, 1.068, 13.397], [9.48, 6.05, 14.664], [0.613, 8.561, 15.901], [7.439, 8.29, 17.658], [6.295, 4.354, 15.356], [1.469, 1.617, 15.683], [8.964, 4.342, 15.985], [3.974, 9.687, 14.578], [7.51, 10.789, 17.837], [7.979, 2.367, 14.663], [7.21, 8.714, 15.314], [2.644, 5.824, 15.016], [0.547, 3.057, 17.7], [2.276, 4.397, 15.904], [9.12, 2.844, 19.325], [4.01, 5.592, 17.855], [5.812, 9.487, 15.967], [5.89, 3.839, 12.311]]}, "run_times": ["melt and quench of 2 cells with the learned potential PET-MAD, 64 runs (162 atoms): 1,758 to 5,861 s each on 4 vCPUs (AMD EPYC, Intel Xeon).", "r²SCAN relaxation, 127 runs (162 atoms): 90 to 885 s each on 16 vCPUs (AMD EPYC, Intel Xeon).", "HSE06 single point, 4 runs (162 atoms): 445 to 780 s each on 16 vCPUs (AMD EPYC, Intel Xeon)."]}